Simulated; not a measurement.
{"formula": "MgHgCd2S4", "space_group": "I-42m", "property": "phonon spectrum", "method": {"name": "harmonic phonons by finite displacements in r²SCAN+rVV10", "program": "The DFT code for the forces and phonopy 4.13 for the interpolation, with our own scripts for the force constants and sums", "known_error": "In our tests of r²SCAN on insulators without moments, the highest optical frequency at Γ, without any longitudinal shift, was typically 1.3% from the measured one (91 crystals) and the entropy at 298 K 1.2% (62), with nine in ten within about 6 and 4%, but one soft polar mode was 30% too low."}, "notes": ["The force constants are from frozen waves at 4 distinct wavevectors, on a superlattice that is at least 11 Å across.", "The LO–TO splitting is from Born charges and ε∞ found by perturbation theory with r²SCAN.", "The optical frequencies at Γ are without the shift of the longitudinal modes.", "The sums over the modes are given whether or not the crystal survives to each temperature, and leave out anharmonicity and thermal expansion.", "An instability between the calculated wavevectors could be missed, as could a weak one to a uniform strain.", "The Debye temperature is that of a Debye spectrum with the same mean frequency, and can lie far from the usual one, which rests on the sound waves.", "The dispersion's lines are in the reciprocal axes of the conventional cell, and run from Γ up to the wave that doubles the primitive cell. A point with * is interpolated, which is least sure for the lowest branches, and can make a real mode imaginary. At ζ = 0 the longitudinal modes have their shift for that direction.", "Wavevectors q are in the reciprocal axes of the conventional cell.", "The values leave out spin–orbit coupling.", "The remaining notes are on the crystal's structure and ground state.", "The gap in r²SCAN+rVV10 is typically 20 to 30% too narrow, by our tests."], "values": {"has_imaginary_modes": false, "highest_frequency_cm-1": 375, "optical_frequencies_at_gamma_cm-1": [40, 40, 53, 61, 87, 87, 162, 162, 189, 238, 247, 247, 268, 268, 271, 278, 291, 296, 340, 340, 353], "highest_longitudinal_frequency_at_gamma_cm-1": 375, "frequencies_at_zone_boundary_cm-1": {"q = (1/2, 1/2, 0)": [28, 32, 32, 38, 43, 54, 75, 78, 116, 161, 173, 182, 236, 247, 248, 252, 256, 274, 295, 298, 299, 343, 343, 358], "q = (0, 0, 1)": [29, 29, 41, 45, 45, 51, 73, 73, 102, 158, 179, 179, 253, 253, 257, 257, 261, 279, 283, 291, 298, 342, 342, 372], "q = (1/2, 0, 1/2)": [32, 38, 38, 55, 61, 66, 78, 78, 100, 164, 177, 179, 230, 252, 256, 265, 271, 278, 280, 292, 297, 343, 352, 360]}, "dispersion_cm-1": {"(ζ, 0, 0)": {"ζ = 0": [0, 0, 0, 40, 40, 53, 61, 87, 88, 162, 170, 189, 238, 247, 265, 268, 271, 278, 284, 291, 296, 340, 353, 367], "ζ = 1/4*": [23, 29, 38, 47, 53, 59, 60, 86, 86, 166, 170, 187, 233, 249, 258, 268, 274, 278, 282, 293, 296, 342, 351, 365], "ζ = 1/2*": [31, 35, 39, 54, 59, 71, 73, 81, 97, 169, 170, 181, 232, 252, 254, 268, 271, 277, 278, 293, 297, 344, 352, 359], "ζ = 3/4*": [33, 34, 38, 54, 55, 58, 69, 79, 106, 160, 174, 180, 243, 254, 255, 260, 272, 277, 278, 292, 297, 343, 350, 364], "ζ = 1": [29, 29, 41, 45, 45, 51, 73, 73, 102, 158, 179, 179, 253, 253, 257, 257, 261, 279, 283, 291, 298, 342, 342, 372]}, "(ζ, ζ, 0)": {"ζ = 0": [0, 0, 0, 40, 40, 53, 61, 87, 88, 162, 170, 189, 238, 247, 265, 268, 271, 278, 284, 291, 296, 340, 353, 367], "ζ = 1/8*": [16, 24, 36, 40, 48, 56, 60, 83, 90, 163, 170, 188, 236, 246, 262, 266, 274, 277, 285, 292, 295, 341, 351, 367], "ζ = 1/4*": [27, 34, 38, 42, 58, 65, 71, 73, 96, 167, 167, 187, 234, 243, 258, 261, 270, 277, 288, 295, 295, 342, 349, 363], "ζ = 3/8*": [29, 32, 39, 40, 49, 59, 73, 79, 109, 163, 171, 184, 238, 239, 254, 256, 260, 276, 295, 295, 297, 343, 347, 358], "ζ = 1/2": [28, 32, 32, 38, 43, 54, 75, 78, 116, 161, 173, 182, 236, 247, 248, 252, 256, 274, 295, 298, 299, 343, 343, 358]}, "(0, 0, ζ)": {"ζ = 0": [0, 0, 0, 40, 40, 57, 61, 87, 87, 162, 162, 196, 247, 247, 268, 268, 271, 275, 278, 291, 296, 340, 340, 375], "ζ = 1/4*": [13, 13, 27, 40, 40, 59, 60, 85, 85, 164, 164, 191, 247, 247, 267, 267, 269, 277, 278, 292, 295, 340, 340, 375], "ζ = 1/2*": [24, 24, 41, 41, 41, 56, 71, 80, 80, 171, 171, 180, 249, 249, 264, 264, 265, 278, 280, 294, 295, 341, 341, 374], "ζ = 3/4*": [29, 29, 42, 43, 43, 53, 75, 75, 91, 166, 176, 176, 251, 251, 260, 260, 262, 278, 282, 292, 297, 341, 341, 373], "ζ = 1": [29, 29, 41, 45, 45, 51, 73, 73, 102, 158, 179, 179, 253, 253, 257, 257, 261, 279, 283, 291, 298, 342, 342, 372]}}, "density_of_states": {"bin_width_cm-1": 20, "percent_of_modes": [0, 12, 10, 10, 2, 3, 0, 0, 10, 3, 0, 3, 11, 12, 12, 0, 0, 10, 2]}, "mean_frequency_cm-1": 188, "mean_frequency_by_element_cm-1": {"Mg": 261, "Hg": 57, "Cd": 99, "S": 247}, "debye_temperature_of_the_mean_frequency_K": 360, "widest_gap_cm-1": 40, "branch_groups": [{"branches": 9, "range_cm-1": [0, 118], "kinetic_energy_percent": {"Cd": 52, "Hg": 30, "S": 14}}, {"branches": 3, "range_cm-1": [158, 196], "kinetic_energy_percent": {"S": 43, "Mg": 31, "Cd": 21}}, {"branches": 9, "range_cm-1": [230, 300], "kinetic_energy_percent": {"S": 90}}, {"branches": 3, "range_cm-1": [340, 375], "kinetic_energy_percent": {"Mg": 54, "S": 46}}], "zero_point_energy_meV_per_atom": 34.9, "vibrational_free_energy_meV_per_atom": {"50 K": 34, "100 K": 28, "200 K": 6, "298 K": -25, "600 K": -165, "1000 K": -409}, "vibrational_entropy_J_per_K_mol_atoms": {"50 K": 6.8, "100 K": 14.4, "200 K": 26.7, "298 K": 35.4, "600 K": 52.0, "1000 K": 64.6}, "isochoric_heat_capacity_J_per_K_mol_atoms": {"50 K": 8.2, "100 K": 14.3, "200 K": 20.7, "298 K": 22.8, "600 K": 24.4, "1000 K": 24.7}, "isochoric_specific_heat_at_298_K_J_per_g_K": 0.316, "mean_on_site_force_constant_N_per_m": {"Mg": 113, "Hg": 70, "Cd": 99, "S": 126}, "rms_displacement_along_one_axis_at_298_K_Å": {"Mg": 0.123, "Hg": 0.162, "Cd": 0.136, "S": 0.12}, "rms_displacement_along_one_axis_at_0_K_Å": {"Mg": 0.06, "Hg": 0.046, "Cd": 0.047, "S": 0.054}, "rms_displacement_by_axis_at_298_K_Å": {"Mg": {"c": 0.121, "perpendicular to c": 0.124}, "Hg": {"c": 0.163, "perpendicular to c": 0.161}, "Cd": {"c": 0.135, "perpendicular to c": 0.136}, "S": {"c": 0.119, "perpendicular to c": 0.12}}}, "structure": {"cell": {"a": 5.8, "c": 11.644}, "sites": [["Mg", "2a", 0, 0, 0], ["Hg", "2b", 0, 0, 0.5], ["Cd", "4d", 0, 0.5, 0.25], ["S", "8i", 0.2409, 0.2409, 0.1227]], "relaxed_in": "r²SCAN+rVV10", "starting_structure": "a calculated one from the Alexandria database"}, "ground_state": {"method": "r²SCAN+rVV10", "program": "dft", "energy_above_hull_meV_per_atom": 29, "magnetic_order": "none"}, "notes_on_the_results": {"notes": ["The zone's boundary is listed only where a wave doubles the cell. The softest mode there has 69% of its kinetic energy on Hg, 21% on Cd and 10% on S. Hg moves furthest."]}, "run_times": {"this_property": ["r²SCAN+rVV10 single point, 11 runs (8 atoms, 128 k-points): 17 to 40 s each on 4 vCPUs, summing to 4.7 min.", "r²SCAN+rVV10 single point, 24 runs (16 atoms, 64 k-points): 11 to 27 s each on 16 vCPUs, summing to 6.5 min.", "r²SCAN DFPT permittivity and Born charges with their ground state (8 atoms, 75 k-points, further k-points of its own for the field's response): 18 s on 16 vCPUs (Intel Xeon).", "phonopy, phonon spectrum and thermal properties from given force constants (8 atoms): 4 s on 4 vCPUs (AMD EPYC).", "phonopy, phonon density of states from given force constants (8 atoms): 2 s on 4 vCPUs (AMD EPYC).", "phonopy, phonon dispersion from given force constants (8 atoms): 3 s on 4 vCPUs (AMD EPYC).", "Together these used 2.1 vCPU-hours."]}}